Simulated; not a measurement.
{"formula": "PbLuCuSe3", "space_group": "Cmcm", "property": "band gap", "method": {"name": "HSE06, without phonons or spin–orbit coupling, but for the values that name the coupling", "program": "dft", "known_error": "In our tests on 56 compounds of Tl, Pb or Bi, HSE06 without spin–orbit coupling missed the measured gap by 0.5 eV on average, and was usually too wide."}, "notes": ["HSE06's band edges were sought on its k-mesh, at points where the ground state's bands lie at or near their edges, and where its own levels pointed to a narrower gap. So a place that symmetry doesn't fix is usually taken from those bands, and is only rough.", "The change that spin–orbit coupling makes to the gap is from HSE06 made self-consistent with it.", "In our tests on 16 gaps under 4 eV, HSE06 with the coupling was 0.2 eV narrower than measured on average, and it can be 1 eV narrower in an ionic crystal.", "Coordinates of k are in the reciprocal axes of the conventional cell."], "structure": {"cell": {"a": 4.012, "b": 13.524, "c": 10.418}, "sites": [["Pb", "4c", 0, 0.2432, 0.25], ["Lu", "4a", 0, 0, 0], ["Cu", "4c", 0, 0.5311, 0.25], ["Se", "4c", 0, 0.922, 0.25], ["Se", "8f", 0, 0.362, 0.5622]], "relaxed_in": "r²SCAN", "starting_structure": "a calculated one from the Materials Project"}, "values": {"band_gap_eV": 1.85, "gap_type": "indirect", "valence_top_at": "zone-boundary point k = (0, 1, 0)", "conduction_bottom_at": "near k = (0.37, 1, 0)", "least_direct_gap_eV": 2.14, "least_direct_gap_at": "zone-boundary point k = (0, 1, 0)", "band_gap_with_spin_orbit_eV": 1.49, "least_direct_gap_with_spin_orbit_eV": 1.84}, "ground_state": {"method": "r²SCAN", "program": "dft", "energy_above_hull_meV_per_atom": 0, "band_gap_eV": 1.3, "band_gap_with_spin_orbit_eV": 0.95, "magnetic_order": "none"}, "run_times": {"this_property": ["HSE06 single point with band energies, 2 runs (12 atoms): 27 s (20 k-points, bands at 2 k-points) and 61 s (81 k-points, bands at 9 k-points) on 16 vCPUs (AMD EPYC).", "HSE06+SOC single point with band energies (12 atoms, 20 k-points, bands at 2 k-points): 2.2 min on 32 vCPUs (AMD EPYC).", "Together these used 95 vCPU-minutes."]}}